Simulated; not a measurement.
{"series": "Ions by the loss of C2H4 from M(C2H4)(CO), in the gas", "what_changes": "the central atom, M", "about": "These values are gathered from the members' own records, and the series may have further members that aren't given here. A pair of members is compared in the methods that have both. The methods disagree on it if two put it in opposite orders, each by more than any stated margin, and it's otherwise too close to tell if one is within that margin. Signs are counted likewise. A percentage is null where the mean size is within the margin. Agreement between methods doesn't show that they're right.", "quantities": [{"quantity": "the threshold at 0 K of dissociative ionisation, in eV", "methods_and_checks": ["A threshold is the least energy that an electron has to bring for the parts at rest, with no barrier or resonance calculated, and a negative one means that the step gives out energy. Single points in PySCF, in a triple-zeta basis with diffuse functions (quadruple zeta for CCSD(T)), on ωB97X-D3(BJ) structures, with a shared spin–orbit shift and, unless the value is vertical, zero-point energy. A member may never have been made. Each ion has the lowest form that any start reached. Other isomers weren't searched for, and may lie lower. The check that follows covers only the members that are marked as within it. On 16 measured thresholds of dissociative ionisation (of halomethanes, three hydrides and three carbonyls), ωB97M-V is off by a mean of 0.25 eV (2.1%), which passes the limit of 3% that was set beforehand, as do its trends."], "members": [{"member": "e⁻ + Mo(C2H4)(CO) → Mo(CO)⁺ + C2H4 + 2 e⁻", "note": "The methods disagree on the spin of Mo(C2H4)(CO): the singlet is lower in B2GP-PLYP-D3(BJ), by up to 0.19 eV. The relaxed Mo(C2H4)(CO) is taken as the quintet in every method.", "ωB97M-V": 7.64, "PBE0-D3(BJ)": 8.13, "r²SCAN-D4": 8.34, "B2GP-PLYP-D3(BJ)": 7.9, "CCSD(T)": 7.82}, {"member": "e⁻ + Ru(C2H4)(CO) → Ru(CO)⁺ + C2H4 + 2 e⁻", "note": "ωB97M-V is 0.47 eV from CCSD(T) for this value, so the main value is unsure. CCSD(T) is unsure, since its triples move it by 0.83 eV for this value. Its own record has more doubts.", "ωB97M-V": 8.7, "PBE0-D3(BJ)": 9.07, "r²SCAN-D4": 9.41, "B2GP-PLYP-D3(BJ)": 9.4, "CCSD(T)": 9.17}, {"member": "e⁻ + Rh(C2H4)(CO) → Rh(CO)⁺ + C2H4 + 2 e⁻", "note": "CCSD(T) is unsure, since its triples move it by 0.61 eV for this value.", "ωB97M-V": 8.9, "PBE0-D3(BJ)": 9.26, "r²SCAN-D4": 9.56, "B2GP-PLYP-D3(BJ)": 9.36, "CCSD(T)": 9.21}, {"member": "e⁻ + Ir(C2H4)(CO) → Ir(CO)⁺ + C2H4 + 2 e⁻", "ωB97M-V": 10.08, "PBE0-D3(BJ)": 10.32, "r²SCAN-D4": 10.51, "B2GP-PLYP-D3(BJ)": 10.46, "CCSD(T)": 10.26}, {"member": "e⁻ + Ni(C2H4)(CO) → Ni(CO)⁺ + C2H4 + 2 e⁻", "note": "ωB97M-V is 0.81 eV from CCSD(T) for this value, so the main value is unsure. CCSD(T) is unsure, since its triples move it by 1.32 eV for this value.", "ωB97M-V": 8.68, "PBE0-D3(BJ)": 9.05, "r²SCAN-D4": 10.05, "B2GP-PLYP-D3(BJ)": 10.46, "CCSD(T)": 9.5}], "agreement": {"margin": 0.05, "all methods": {"on_each_member's_sign": {"agree": 5, "disagree": 0}, "on_each_pair's_order": {"agree": 6, "disagree": 1, "too_close_to_tell": 3}}, "PBE0-D3(BJ) against ωB97M-V": {"on_each_member's_sign": {"agree": 5, "disagree": 0}, "on_each_pair's_order": {"agree": 9, "disagree": 0, "too_close_to_tell": 1}, "mean_difference": 0.366, "mean_absolute_difference_as_percent_of_the_mean_size": 4.2, "mean_absolute_difference_in_changes_between_members_as_percent_of_their_mean_size": 10.0}, "r²SCAN-D4 against ωB97M-V": {"on_each_member's_sign": {"agree": 5, "disagree": 0}, "on_each_pair's_order": {"agree": 8, "disagree": 1, "too_close_to_tell": 1}, "mean_difference": 0.774, "mean_absolute_difference_as_percent_of_the_mean_size": 8.8, "mean_absolute_difference_in_changes_between_members_as_percent_of_their_mean_size": 37.8}, "B2GP-PLYP-D3(BJ) against ωB97M-V": {"on_each_member's_sign": {"agree": 5, "disagree": 0}, "on_each_pair's_order": {"agree": 6, "disagree": 1, "too_close_to_tell": 3}, "mean_difference": 0.716, "mean_absolute_difference_as_percent_of_the_mean_size": 8.1, "mean_absolute_difference_in_changes_between_members_as_percent_of_their_mean_size": 65.9}, "CCSD(T) against ωB97M-V": {"on_each_member's_sign": {"agree": 5, "disagree": 0}, "on_each_pair's_order": {"agree": 7, "disagree": 1, "too_close_to_tell": 2}, "mean_difference": 0.392, "mean_absolute_difference_as_percent_of_the_mean_size": 4.5, "mean_absolute_difference_in_changes_between_members_as_percent_of_their_mean_size": 30.8}}}, {"quantity": "the threshold at 0 K of dissociative attachment, with the electron on what remains, in eV", "methods_and_checks": ["A threshold is the least energy that an electron has to bring for the parts at rest, with no barrier or resonance calculated, and a negative one means that the step gives out energy. Single points in PySCF, in a triple-zeta basis with diffuse functions (quadruple zeta for CCSD(T)), on ωB97X-D3(BJ) structures, with a shared spin–orbit shift and, unless the value is vertical, zero-point energy. A member may never have been made. Each ion has the lowest form that any start reached. Other isomers weren't searched for, and may lie lower. Thresholds of attachment aren't checked against measurements."], "members": [{"member": "e⁻ + Mo(C2H4)(CO) → Mo(CO)⁻ + C2H4", "note": "The methods disagree on the spin of Mo(C2H4)(CO): the singlet is lower in B2GP-PLYP-D3(BJ), by up to 0.19 eV. The relaxed Mo(C2H4)(CO) is taken as the quintet in every method. The methods disagree on the spin of Mo(CO)⁻: the doublet is lower in B2GP-PLYP-D3(BJ), by up to 0.11 eV. The relaxed Mo(CO)⁻ is taken as the quartet in every method. Its own record has more doubts.", "ωB97M-V": 0.64, "PBE0-D3(BJ)": 0.92, "r²SCAN-D4": 0.95, "B2GP-PLYP-D3(BJ)": 0.9, "CCSD(T)": 0.51}, {"member": "e⁻ + Ru(C2H4)(CO) → Ru(CO)⁻ + C2H4", "note": "The triplet of Ru(C2H4)(CO) lies too close to its singlet to be sure of its spin. In the reference determinant of CCSD(T), Ru(CO)⁻ is a mixture of spins (⟨S²⟩ is 1.14, against 0.75 for a pure doublet), which makes CCSD(T) and B2GP-PLYP-D3(BJ) less sure.", "ωB97M-V": 0.39, "PBE0-D3(BJ)": 0.45, "r²SCAN-D4": 0.41, "B2GP-PLYP-D3(BJ)": 0.65, "CCSD(T)": 0.31}, {"member": "e⁻ + Rh(C2H4)(CO) → Rh(CO)⁻ + C2H4", "note": "ωB97M-V is 0.48 eV from CCSD(T) for this value, so the main value is unsure.", "ωB97M-V": 0.36, "PBE0-D3(BJ)": 0.3, "r²SCAN-D4": 0.21, "B2GP-PLYP-D3(BJ)": -0.2, "CCSD(T)": -0.11}, {"member": "e⁻ + Ir(C2H4)(CO) → Ir(CO)⁻ + C2H4", "note": "ωB97M-V is 0.63 eV from CCSD(T) for this value, so the main value is unsure. The spin–orbit shift, which is only rough for a transition metal's ions, is 0.33 eV for this value.", "ωB97M-V": 0.78, "PBE0-D3(BJ)": 0.57, "r²SCAN-D4": 0.51, "B2GP-PLYP-D3(BJ)": 0.22, "CCSD(T)": 0.15}, {"member": "e⁻ + Ni(C2H4)(CO) → Ni(CO)⁻ + C2H4", "ωB97M-V": 1.2, "PBE0-D3(BJ)": 1.11, "r²SCAN-D4": 1.15, "B2GP-PLYP-D3(BJ)": 1.1, "CCSD(T)": 1.0}], "agreement": {"margin": 0.05, "all methods": {"on_each_member's_sign": {"agree": 4, "disagree": 1}, "on_each_pair's_order": {"agree": 7, "disagree": 2, "too_close_to_tell": 1}}, "PBE0-D3(BJ) against ωB97M-V": {"on_each_member's_sign": {"agree": 5, "disagree": 0}, "on_each_pair's_order": {"agree": 8, "disagree": 1, "too_close_to_tell": 1}, "mean_difference": -0.004, "mean_absolute_difference_as_percent_of_the_mean_size": 20.8, "mean_absolute_difference_in_changes_between_members_as_percent_of_their_mean_size": 54.6}, "r²SCAN-D4 against ωB97M-V": {"on_each_member's_sign": {"agree": 5, "disagree": 0}, "on_each_pair's_order": {"agree": 8, "disagree": 1, "too_close_to_tell": 1}, "mean_difference": -0.028, "mean_absolute_difference_as_percent_of_the_mean_size": 23.7, "mean_absolute_difference_in_changes_between_members_as_percent_of_their_mean_size": 64.3}, "B2GP-PLYP-D3(BJ) against ωB97M-V": {"on_each_member's_sign": {"agree": 4, "disagree": 1}, "on_each_pair's_order": {"agree": 7, "disagree": 2, "too_close_to_tell": 1}, "mean_difference": -0.14, "mean_absolute_difference_as_percent_of_the_mean_size": 51.6, "mean_absolute_difference_in_changes_between_members_as_percent_of_their_mean_size": 118.8}, "CCSD(T) against ωB97M-V": {"on_each_member's_sign": {"agree": 4, "disagree": 1}, "on_each_pair's_order": {"agree": 7, "disagree": 2, "too_close_to_tell": 1}, "mean_difference": -0.302, "mean_absolute_difference_as_percent_of_the_mean_size": 44.8, "mean_absolute_difference_in_changes_between_members_as_percent_of_their_mean_size": 69.6}}}]}